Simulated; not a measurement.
{"material": "amorphous SiO₂/largely crystalline HfO₂ with an oxide layer of 50% Hg and 50% Lu", "family": "dipole layers between amorphous silica and largely crystalline hafnia", "design": {"dopant": "Lu", "codopant": "Hg", "share": 50}, "added_cations_1e14_per_cm2": {"Hg": 3.63, "Lu": 3.63}, "method": "Learned potentials made this structure. NEP89 quenched the two films, and PET-MAD relaxed them, and then, with every mass set to 25 u, melted the middle of the stack at 5000 K, held it at 3200 K for 4.5 ps, cooled it to 1400 K in 9 ps and then to 100 K, and relaxed it. r²SCAN at 500 eV (PAW, Γ point, dipole correction) then relaxed it for up to 12 steps, towards 0.12 eV/Å. Atoms tagged 0 stayed where the potentials put them, and those tagged 2 moved as one body. The undoped stacks' and crystalline oxides' values were calculated beforehand in the DFT code, with the same PAW files. A threshold shift is the vacuum step of a blank, which is the same stack with a layer of HfO₂, less this stack's.", "check_against_measurements": "This method missed its check: for six elements, differences between mean shifts were 0.32 V off, where 0.25 was allowed and predicting no change gives 0.44. That supports a large change's direction, and not its size. The other quantities are unchecked. No measured shift was compared for Hg. No measured shift was compared for Lu.", "limits": "There is no silicon channel, gate metal or fixed charge, and the layer was put at the interface by hand. The potentials have no explicit long-range electrostatics. PET-MAD's energies favour large dipoles more than r²SCAN's do, so it probably exaggerates differences between layers. The slab's free faces can set its gap. The melt's height is fixed by an assumed volume for each oxide, which the added thickness mostly repeats.", "note": "This is one small glass. Its step scatters from glass to glass by 0.6 to 1.2 V, depending on the layer, so only the mean of many is a prediction. A state's shares are as the DFT code divides it among the atoms, and another division would give other shares.", "zero_of_the_shifts": "The blank only adds HfO₂ to HfO₂, which should shift nothing, yet its vacuum step lies 0.26 ± 0.05 V from that of the stack with no layer, for an unknown cause. So the zero of these shifts is unsure by about that much, and those from the blank were mostly more negative than the measured ones.", "left_out_of_the_mean_because": "the gap was under 0.2 eV", "r2SCAN": {"vacuum_step_hafnia_less_silica_eV": -0.933, "slab_gap_eV": 0.019, "highest_filled_state_shares": {"O": 0.72, "Si": 0.01, "Hf": 0.01, "Lu": 0.03, "Hg": 0.23}, "lowest_empty_state_shares": {"O": 0.95, "Si": 0.0, "Hf": 0.04, "Lu": 0.0, "Hg": 0.0}, "threshold_shift_V": 0.479, "largest_force_left_eV_per_angstrom": 0.079, "dopants": {"Hg": {"effective_coordination_number": 1.55, "oxygen_bond_angstrom": 2.026, "share_of_its_oxygens_on_Si": 0.5, "share_of_its_oxygens_on_Hf": 0.33}, "Lu": {"effective_coordination_number": 5.99, "oxygen_bond_angstrom": 2.244, "share_of_its_oxygens_on_Si": 0.24, "share_of_its_oxygens_on_Hf": 0.76}}, "Si_O_Si_bridges": 43, "oxygens_on_one_Si": 10, "O_O_bonds": 0}, "structure_from_the_learned_potentials": {"cell_angstrom": [10.5, 10.5, 29.0], "elements": "O O Si Si Si O O O Si O O Si O O Si O Si O Si Si O O O O O Si O Si O O O O Si O Si Si O O Si O O O O Si O O O O O O Si O O Si O O O O O O Si O Si O Si Si O O O Si Si O O O O O O O Hf O O Hf O Hf O Hf Hf O Hf O Hf Hf O O Hf O O O Hf O O O O O O Hf O O Hf O O Hf O O Hf O Hf O Hf O Hf Hf Hf O Hf O Hf O O O Hf O O O O O O O O O Hf O O Hf Lu Lu O Hg O O O Hg O O Hg O O O O Lu Hg Lu", "tags": "111000111001100110111010000111100000001000100111101011110011111010111000221111211121221112211211222122211221112111112111122122111212121122111112111111111111111111", "positions_angstrom": [[5.089, 9.32, 10.575], [9.643, 0.542, 10.611], [0.668, 6.629, 10.943], [5.177, 0.056, 6.789], [10.236, 8.836, 7.175], [8.065, 0.122, 8.488], [1.198, 4.115, 14.066], [1.852, 10.21, 10.346], [0.666, 1.07, 14.186], [1.141, 4.42, 7.568], [4.697, 5.555, 5.608], [1.604, 5.616, 13.643], [9.566, 3.158, 11.002], [2.021, 5.082, 5.204], [1.091, 3.98, 6.002], [0.682, 8.181, 11.457], [4.496, 7.828, 10.567], [6.965, 6.523, 6.752], [9.027, 9.928, 9.64], [4.829, 5.241, 9.32], [1.103, 6.264, 9.412], [5.476, 10.496, 8.352], [7.917, 6.745, 9.113], [4.266, 1.364, 6.39], [8.49, 2.088, 6.759], [3.159, 6.142, 5.734], [2.283, 10.496, 5.418], [5.228, 0.307, 9.91], [1.424, 5.715, 12.025], [1.302, 2.14, 10.195], [4.994, 6.877, 9.35], [9.384, 10.019, 6.379], [2.674, 8.983, 5.932], [4.204, 9.258, 6.509], [2.622, 1.268, 6.402], [8.585, 3.684, 6.415], [8.774, 4.814, 7.596], [2.877, 6.382, 7.321], [2.318, 1.042, 9.59], [6.706, 0.15, 6.182], [2.934, 7.616, 5.05], [1.292, 8.655, 6.764], [0.425, 1.55, 12.672], [8.154, 0.487, 6.91], [1.854, 2.555, 5.824], [8.324, 8.768, 10.592], [3.27, 4.775, 9.253], [2.228, 0.944, 14.731], [5.442, 4.774, 10.765], [9.471, 7.399, 6.982], [4.385, 4.994, 14.618], [7.084, 4.106, 5.824], [7.233, 6.46, 11.71], [10.472, 1.857, 11.114], [6.365, 1.032, 10.813], [4.822, 7.095, 11.975], [10.009, 3.853, 5.569], [5.543, 4.683, 7.972], [2.914, 7.927, 10.475], [9.588, 6.328, 11.045], [8.253, 7.123, 10.636], [5.592, 5.03, 13.445], [2.08, 9.003, 11.387], [2.164, 1.002, 7.962], [5.78, 5.792, 12.019], [2.068, 5.464, 8.384], [10.475, 10.127, 14.479], [3.883, 1.234, 9.981], [4.057, 0.389, 17.207], [8.352, 6.4, 7.614], [6.032, 5.204, 6.498], [10.206, 9.215, 8.755], [9.385, 3.325, 22.305], [1.879, 10.186, 21.686], [7.981, 0.928, 16.406], [7.645, 8.975, 20.246], [1.852, 5.121, 16.513], [10.301, 6.414, 18.141], [3.322, 8.586, 22.135], [4.879, 5.637, 16.012], [7.699, 5.026, 16.984], [1.011, 7.056, 16.458], [9.964, 8.669, 23.95], [5.874, 3.651, 21.011], [1.91, 1.591, 23.611], [3.091, 1.549, 21.948], [6.124, 0.043, 16.605], [5.037, 5.712, 21.081], [1.963, 3.263, 15.732], [4.139, 3.368, 22.101], [8.696, 1.406, 22.101], [0.682, 0.003, 20.027], [7.669, 6.88, 18.723], [6.82, 4.742, 22.846], [6.099, 0.053, 20.967], [4.856, 1.606, 20.432], [9.776, 7.019, 22.064], [7.222, 7.732, 23.876], [5.947, 6.606, 22.925], [1.9, 10.08, 18.464], [9.89, 10.16, 21.81], [1.515, 3.541, 21.812], [1.991, 8.637, 23.765], [6.809, 2.188, 22.024], [2.789, 9.354, 12.767], [0.636, 6.912, 23.525], [1.733, 6.801, 21.826], [2.332, 1.73, 20.032], [6.068, 7.514, 19.959], [2.372, 5.028, 19.891], [1.902, 5.016, 23.834], [4.135, 1.945, 18.59], [3.184, 5.886, 13.966], [9.727, 0.133, 18.404], [8.871, 8.557, 18.544], [9.695, 3.238, 18.344], [8.73, 5.229, 22.066], [7.667, 4.417, 20.231], [0.931, 3.36, 19.763], [4.868, 8.712, 16.347], [1.211, 6.839, 19.795], [3.033, 5.162, 22.126], [0.522, 3.374, 23.506], [2.933, 8.171, 20.202], [8.392, 8.529, 22.471], [9.906, 1.409, 23.793], [3.615, 8.871, 18.093], [10.262, 5.089, 20.316], [0.035, 8.52, 19.815], [7.389, 10.322, 22.469], [8.778, 5.083, 18.667], [9.926, 5.2, 23.846], [10.073, 8.521, 16.809], [5.406, 8.377, 21.688], [7.436, 6.836, 21.482], [10.331, 1.794, 20.509], [3.952, 6.752, 23.186], [4.318, 0.01, 22.373], [7.723, 1.06, 20.027], [4.888, 3.784, 19.017], [8.303, 1.649, 18.217], [4.918, 6.978, 18.392], [7.293, 9.066, 17.373], [0.698, 10.259, 23.399], [3.507, 9.698, 14.734], [0.654, 10.341, 16.686], [6.149, 1.613, 17.95], [8.87, 8.805, 14.521], [2.327, 7.124, 18.065], [7.516, 7.414, 14.854], [3.829, 3.514, 15.006], [6.019, 0.702, 12.756], [0.243, 2.016, 15.482], [2.438, 2.965, 17.795], [8.292, 4.681, 15.051], [5.181, 9.448, 19.347], [2.152, 8.773, 16.133], [0.72, 6.69, 14.487], [5.51, 0.209, 14.614], [3.646, 5.235, 17.984], [9.023, 3.968, 12.774], [6.422, 7.065, 16.634]]}, "structure_after_r2SCAN": {"cell_angstrom": [10.5, 10.5, 29.0], "elements": "O O Si Si Si O O O Si O O Si O O Si O Si O Si Si O O O O O Si O Si O O O O Si O Si Si O O Si O O O O Si O O O O O O Si O O Si O O O O O O Si O Si O Si Si O O O Si Si O O O O O O O Hf O O Hf O Hf O Hf Hf O Hf O Hf Hf O O Hf O O O Hf O O O O O O Hf O O Hf O O Hf O O Hf O Hf O Hf O Hf Hf Hf O Hf O Hf O O O Hf O O O O O O O O O Hf O O Hf Lu Lu O Hg O O O Hg O O Hg O O O O Lu Hg Lu", "tags": "111000111001100110111010000111100000001000100111101011110011111010111000221111211121221112211211222122211221112111112111122122111212121122111112111111111111111111", "positions_angstrom": [[5.203, 9.379, 10.593], [9.67, 0.654, 10.518], [0.661, 6.715, 10.841], [5.177, 0.056, 6.789], [10.236, 8.836, 7.175], [8.065, 0.122, 8.488], [1.144, 4.22, 13.907], [1.771, 10.374, 10.372], [0.628, 1.224, 13.961], [1.141, 4.42, 7.568], [4.697, 5.555, 5.608], [1.584, 5.705, 13.468], [9.531, 3.289, 10.707], [2.021, 5.082, 5.204], [1.091, 3.98, 6.002], [0.738, 8.246, 11.383], [4.518, 7.922, 10.468], [6.965, 6.523, 6.752], [9.055, 9.984, 9.618], [4.826, 5.292, 9.283], [1.075, 6.34, 9.323], [5.476, 10.496, 8.352], [7.928, 6.817, 9.098], [4.266, 1.364, 6.39], [8.49, 2.088, 6.759], [3.159, 6.142, 5.734], [2.283, 10.496, 5.418], [5.258, 0.36, 9.886], [1.46, 5.767, 11.857], [1.339, 2.3, 10.084], [5.01, 6.927, 9.281], [9.384, 10.019, 6.379], [2.674, 8.983, 5.932], [4.204, 9.258, 6.509], [2.622, 1.268, 6.402], [8.585, 3.684, 6.415], [8.774, 4.814, 7.596], [2.877, 6.382, 7.321], [2.333, 1.136, 9.569], [6.706, 0.15, 6.182], [2.934, 7.616, 5.05], [1.292, 8.655, 6.764], [0.358, 1.814, 12.51], [8.154, 0.487, 6.91], [1.854, 2.555, 5.824], [8.35, 8.865, 10.613], [3.264, 4.82, 9.283], [2.199, 1.107, 14.484], [5.485, 4.82, 10.703], [9.471, 7.399, 6.982], [4.354, 5.08, 14.466], [7.084, 4.106, 5.824], [7.198, 6.59, 11.663], [10.464, 2.015, 10.925], [6.425, 1.164, 10.677], [4.742, 7.124, 11.865], [10.009, 3.853, 5.569], [5.543, 4.683, 7.972], [2.955, 8.134, 10.258], [9.581, 6.439, 11.036], [8.245, 7.231, 10.608], [5.575, 5.096, 13.342], [2.109, 9.098, 11.272], [2.164, 1.002, 7.962], [5.761, 5.872, 11.923], [2.068, 5.464, 8.384], [10.462, 10.259, 14.191], [3.897, 1.263, 9.984], [4.082, 0.55, 16.961], [8.352, 6.4, 7.614], [6.032, 5.204, 6.498], [10.206, 9.215, 8.755], [9.445, 3.487, 22.024], [1.939, 10.348, 21.405], [8.016, 1.117, 16.183], [7.707, 9.127, 19.975], [1.787, 5.263, 16.323], [10.235, 6.665, 17.884], [3.381, 8.748, 21.854], [4.865, 5.773, 15.827], [7.716, 5.203, 16.679], [1.014, 7.223, 16.198], [10.023, 8.832, 23.668], [5.841, 3.88, 20.59], [1.969, 1.753, 23.33], [3.15, 1.712, 21.667], [6.148, 0.192, 16.406], [5.09, 5.892, 20.761], [1.892, 3.38, 15.545], [4.198, 3.53, 21.82], [8.756, 1.569, 21.819], [0.712, 0.165, 19.765], [7.644, 7.04, 18.437], [6.88, 4.904, 22.564], [6.059, 0.109, 20.73], [4.895, 1.731, 20.16], [9.836, 7.182, 21.783], [7.282, 7.895, 23.595], [6.007, 6.768, 22.643], [1.923, 10.257, 18.193], [9.95, 10.323, 21.528], [1.574, 3.704, 21.53], [2.05, 8.8, 23.484], [6.909, 2.452, 21.612], [2.871, 9.403, 12.633], [0.696, 7.074, 23.244], [1.793, 6.964, 21.545], [2.364, 1.882, 19.774], [6.056, 7.633, 19.656], [2.398, 5.198, 19.626], [1.962, 5.179, 23.553], [4.112, 2.071, 18.341], [3.152, 5.969, 13.827], [9.705, 0.254, 18.165], [8.962, 8.641, 18.22], [9.69, 3.4, 18.041], [8.789, 5.392, 21.785], [7.664, 4.582, 19.9], [0.975, 3.523, 19.484], [4.921, 8.872, 16.096], [1.216, 6.992, 19.55], [3.093, 5.324, 21.844], [0.581, 3.536, 23.224], [2.997, 8.345, 19.923], [8.452, 8.691, 22.19], [9.965, 1.571, 23.512], [3.609, 9.002, 17.832], [10.281, 5.249, 20.01], [0.084, 8.686, 19.542], [7.449, 10.485, 22.188], [8.786, 5.242, 18.353], [9.986, 5.362, 23.565], [10.082, 8.692, 16.479], [5.466, 8.54, 21.406], [7.481, 6.998, 21.181], [10.324, 1.962, 20.191], [4.011, 6.915, 22.905], [4.377, 0.172, 22.092], [7.697, 1.183, 19.886], [4.87, 3.925, 18.726], [8.342, 1.801, 17.972], [4.898, 7.129, 18.112], [7.376, 9.213, 17.066], [0.757, 10.421, 23.118], [3.558, 9.908, 14.533], [0.673, 10.497, 16.42], [6.209, 1.741, 17.772], [8.954, 8.86, 14.169], [2.31, 7.283, 17.818], [7.589, 7.484, 14.589], [3.785, 3.617, 14.89], [6.094, 0.908, 12.615], [0.215, 2.08, 15.338], [2.39, 3.112, 17.605], [8.252, 4.91, 14.713], [5.246, 9.579, 19.043], [2.186, 8.925, 15.89], [0.681, 6.806, 14.259], [5.559, 0.456, 14.462], [3.6, 5.394, 17.701], [8.961, 4.166, 12.433], [6.421, 7.211, 16.375]]}, "run_times": ["melt and quench of 2 cells with the learned potential PET-MAD, 64 runs (162 atoms): 2,402 to 5,779 s each on 4 vCPUs (AMD EPYC, Intel Xeon).", "r²SCAN relaxation, 122 runs (162 atoms): 155 to 1,559 s each on 16 vCPUs (AMD EPYC, Intel Xeon).", "HSE06 single point, 3 runs (162 atoms): 502 to 911 s each on 16 vCPUs (AMD EPYC, Intel Xeon)."]}